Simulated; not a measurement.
{"formula": "Cu2AlF6", "space_group": "Pnnm", "property": "magnetic ordering temperature, exchange couplings and magnons", "method": {"name": "r²SCAN+U (U = 3 eV on Cu) fit to collinear orders' energies, with a classical Monte Carlo", "program": "The DFT code and UppASD 6.0.2", "known_error": "Our tests had too few crystals with such spins to give its error."}, "notes": ["These values belong to the calculated collinear order, which may well not be the real one, and another order would have others.", "The couplings are from the energies of collinear orders, with the relaxed crystal held. 21 runs were made, in cells of up to 36 atoms. The k-meshes have 45 to 90 points.", "The Curie–Weiss temperature is much rougher than an ordering temperature, and can have the wrong sign where couplings compete.", "With the same couplings, quantum spins S would have mean-field and Curie–Weiss temperatures (S + 1)/S times as large as these classical ones.", "With a U the couplings and magnons may still be too strong. Classical spins order too low, which can hide that in the temperature.", "The remaining notes are on the crystal's structure and ground state.", "In our tests on five chlorides and bromides, the gap in r²SCAN with a U was up to 1.5 eV too narrow. We have tested no fluoride, whose gap may be several eV too narrow.", "r²SCAN+U can choose the wrong magnetic order, or give one to a crystal that really has none."], "caution": "The crystal's structure or ground state is in some doubt; see the notes after the results.", "values": {"curie_temperature_K": null}, "structure": {"cell": {"a": 4.868, "b": 5.328, "c": 8.431}, "sites": [["Cu", "4e", 0, 0, 0.1937], ["Al", "2c", 0, 0.5, 0], ["F", "4g", 0.1709, 0.1945, 0], ["F", "8h", 0.2238, 0.624, 0.1517]], "relaxed_in": "r²SCAN+U (U = 3 eV on Cu)", "starting_structure": "a calculated one from the Alexandria database"}, "ground_state": {"method": "r²SCAN+U", "program": "dft", "energy_above_hull_meV_per_atom": 93, "magnetic_order": "ferromagnetic", "kind_of_order_is_decided_in_this_method": false}, "notes_on_the_results": {"notes": ["Without a U, this fit gave KCuF₃ five times its measured temperature, so with spins on Cu none of the figures below is given as a value.", "They are fitted to E = −Σ J e·e over pairs of unit vectors, so a positive J favours parallel spins. There are 7 couplings, out to 5.5 Å, which take in those of longer bonds. Of the couplings, 3 are too small to tell from none, and taken as none. The fit misses the energies by 0.57 meV per spin, where those energies span 38 meV per spin. So large a misfit could hide weak couplings that matter, so the results are rough. The spins are Cu 0.5 μB, by the orders' net moments.", "The chief couplings in meV, each with the first atom's number of such neighbours: Cu–Cu +32.8 (1 at 3.27 Å), −0.43 (4 at 3.73 Å), +2.2 (1 at 5.16 Å), +0.43 (4 at 5.55 Å).", "All of one atom's couplings add up to: Cu +35.0 meV.", "In the model this order is stable against every small turn, so no spiral, canting or other order lies lower.", "In a classical Monte Carlo (UppASD) it is disordered even at a twenty-fifth of the 135 K of mean field, so no ordering temperature or magnons are given. Its couplings of over a twentieth of the strongest join the spins only into chains. The Curie–Weiss temperature is +135 K for these classical spins.", "The remaining notes are on the crystal's structure and ground state.", "The lowest calculated mixture of competing phases rests on the fitted energy of Cu, with which that metal's compounds are usually off by 0.1 eV for each of its atoms, and seldom by over 0.3. Alloys and other metal-rich compounds of Cu are left out in r²SCAN+U, and one of them might lower the mixture.", "The magnetic order is undecided, since the lowest states are too close to rank with confidence."]}, "run_times": {"this_property": ["r²SCAN+U single point, 3 runs (18 atoms, 90 k-points, spin-polarised): 23 to 42 s each on 4 vCPUs (AMD EPYC), summing to 1.7 min.", "r²SCAN+U single point, 18 runs (spin-polarised): from 10 s (18 atoms, 90 k-points) to 28 s (36 atoms, 54 k-points) on 16 vCPUs, summing to 5.6 min.", "UppASD, classical Heisenberg Monte Carlo temperature scan with the model's ground state and spin waves (4 spins and 20 couplings per cell, supercells of some thousands of spins): 5 s on 16 vCPUs (AMD EPYC).", "Together these used 98 vCPU-minutes."]}}